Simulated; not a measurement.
{"material": "SnSSe (Se–Sn–S from the bottom) on PtSe₂, parallel", "series": ["One layer on PtSe₂, parallel, on a common lattice: the upper layer changes", "SnSSe (Se–Sn–S from the bottom) on one layer, parallel, on a common lattice: the lower layer changes"], "method": "Plane-wave PAW DFT in VASP, with static nuclei and a dipole correction, for a free-standing stack. It's relaxed in r²SCAN+rVV10 at 400 eV and 12×12 k-points, and again in each of rev-vdW-DF2, optB86b-vdW and LDA, on that method's own lattice. The layers are strained to one lattice, at which their tensions cancel, so there is no moiré. HSE06-D3(BJ) gives single points on the r²SCAN+rVV10 structures, at 350 eV and 9×9 k-points. Levels are generalised Kohn–Sham ones, on the mesh and the lines of symmetry, or for HSE06 on its mesh and at the main method's edges and valleys. Spin–orbit coupling is left out unless it's named, and starts with spin were tried in r²SCAN+rVV10. Each layer's type of structure is assumed, and it may never have been made in that form. The whole upper layer is shifted along the cell's long diagonal, and at each shift only its mean place in the plane is held. Each stacking keeps its symmetry, which in the hollows is threefold. Barriers and stresses are read from a Fourier series through those energies and slopes. Real bilayers switch by moving their walls, so the barrier gives no coercive field. The FFT grids are set by hand, so that compared runs share them, and VASP warns wherever one is under its accurate size.", "definitions": "In the eclipsed stacking the facing anions lie over each other, and the hollow ones are a third and two thirds of the cell's long diagonal from it. A stacking's letters are its planes' sites from the bottom, with capitals for the anions and a space between layers. Two layers are parallel if the sites run the same way from the first plane of each to its second. The binding energy is against the layers alone on the same lattice, per area of one interface, and a spacing is between the facing planes of atoms. The potential's step is the electrostatic potential in the vacuum above less that below, and so is positive where the dipole points up. An electron's vacuum level is that much higher below than above. The polarisation is the dipole per area, which is ε₀ times the step. The moved electrons are those that cross the middle of a gap as the layers are put together.", "known_errors": ["Against measurements, r²SCAN+rVV10's mean absolute error, as a share of their mean, is 16% for the steps of BN's and four dichalcogenides' parallel stacks of 2 to 6 layers (chiefly Wang et al., arXiv:2108.07659, and Cao et al., arXiv:2407.20303; 14 values, mostly too low; 18% in changes between like cases, with 13 of 16 the right way; mark met); 2.8% for a BN bilayer's steps up to 1.7 GPa (arXiv:2609.30491; 5 values, mostly too high; 13% in changes between like cases, with 10 of 10 the right way; mark met); 6% for the splittings at K between the layers of WSe₂ (2 values; 36% in changes between like cases, with 1 of 1 the right way; mark met); 7% for bilayers' shear modes (10 values, mostly too low; 29% in changes between like cases, with 4 of 4 the right way; mark met); 6% for their breathing modes (7 values, mostly too low; 48% in changes between like cases, with 5 of 5 the right way; mark met); 51% for a shear wall's width in WS₂ (Weston et al., arXiv:1911.12664, who don't define it; 1 value, too high; mark missed); 0.3% for hexagonal layers' lattice constants, against their bulk crystals' (11 values, mostly too high; 2.2% in changes between like cases, with 53 of 53 the right way; mark met); 1.6% for the distances between layers' middles, against their bulk crystals' (13 values, mostly too high; 3.4% in changes between like cases, with 67 of 67 the right way; mark met). The marks are our own, and were set beforehand.", "Barriers and binding energies weren't checked against measurements. In an early sample of these bilayers, the bridge's energy differs from the RPA's by 6% (40 cases, and 30% at worst) in r²SCAN+rVV10, and by 77% (40 cases, mostly above, and 124% at worst) in HSE06-D3(BJ). Neither the RPA nor HSE06-D3(BJ) has its own spacings, on which that energy depends steeply.", "The LDA has no long-range dispersion. Its binding energies in an early sample of bilayers differ from r²SCAN+rVV10's by 34% (144 cases, mostly below, and 50% at worst).", "In an early sample, Quantum ESPRESSO differs from VASP by 7% (47 cases, mostly below, and at worst −9.9 against +1.9 mV) in the step, and 11% (56 cases, mostly below, and 18% at worst) in the bridge's energy. Each such percentage is the sum of the differences' sizes over the sum of the values'. A later case can differ by more than the sample's worst.", "A Janus layer's own step differs between the codes through Quantum ESPRESSO's potentials, which were made for PBE. In one MoSSe layer its step is 11% under VASP's with PseudoDojo's and 5% over with SG15's, while harder potentials move VASP's by under 2%.", "Band edges and gaps weren't checked against measurements. These methods' gaps, HSE06's included, are usually under a free layer's quasiparticle gap."], "layers_from_the_bottom": [{"layer": "PtSe₂", "structure": "octahedral (T)", "r²SCAN+rVV10": {"own_lattice_constant_A": 3.687, "strain_percent": 0.63, "size_of_its_own_step_V": 0.0}}, {"layer": "SnSSe (Se–Sn–S from the bottom)", "structure": "octahedral (T)", "r²SCAN+rVV10": {"own_lattice_constant_A": 3.736, "strain_percent": -0.69, "size_of_its_own_step_V": 0.303}}], "symmetry": "The two hollow stackings aren't related by symmetry, so they can differ in energy, and their dipoles needn't be opposite.", "lattice_constant_A": {"r²SCAN+rVV10": 3.711, "rev-vdW-DF2": 3.734, "optB86b-vdW": 3.729, "LDA": 3.687}, "binding_energy_in_the_lower_hollow_meV_per_A2": {"r²SCAN+rVV10": 18.41, "LDA": 15.34}, "stackings": {"first hollow": {"sites": "AbC AbC", "spacing_A": {"r²SCAN+rVV10": 3.071, "rev-vdW-DF2": 2.845, "optB86b-vdW": 2.859, "LDA": 2.635}, "potential's_step_mV": {"r²SCAN+rVV10": -154.4, "rev-vdW-DF2": -200.3, "optB86b-vdW": -203.7, "LDA": -127.4, "HSE06-D3(BJ)": -181.9}, "upward_force_left_on_the_upper_layer_eV_per_A_per_cell": {"HSE06-D3(BJ)": -0.134}, "electrons_moved_up_1e12_per_cm2": {"r²SCAN+rVV10": [-3.87]}, "shear_mode_of_rigid_layers_per_cm": {"r²SCAN+rVV10": 15.8, "optB86b-vdW": 18.7, "LDA": 23.0}, "breathing_mode_of_rigid_layers_per_cm": {"r²SCAN+rVV10": 25.4, "rev-vdW-DF2": 26.2, "optB86b-vdW": 26.1, "LDA": 29.1}, "gap_eV": {"r²SCAN+rVV10": 0.739, "LDA": 0.214, "HSE06": 1.136}, "valence_and_conduction_edges_against_the_vacuum_above_eV": {"r²SCAN+rVV10": [-6.07, -5.331], "LDA": [-5.712, -5.497], "HSE06": [-6.288, -5.151]}, "their_places": {"r²SCAN+rVV10": ["0.34 of the way from Γ to K, with 86% and 14% on the layers from the bottom", "M, with 6% and 94% on the layers from the bottom"], "rev-vdW-DF2 with spin–orbit coupling": ["0.31 of the way from Γ to K, with 82% and 18% on the layers from the bottom", "M, with 11% and 89% on the layers from the bottom"], "HSE06": ["0.33 of the way from Γ to K, with 86% and 14% on the layers from the bottom", "M, with 6% and 94% on the layers from the bottom"]}}, "second hollow": {"sites": "AbC BcA", "energy_over_the_first_hollow_meV_per_cell": {"r²SCAN+rVV10": -8.64, "LDA": -4.88, "HSE06-D3(BJ)": -3.79}, "spacing_A": {"r²SCAN+rVV10": 3.073, "rev-vdW-DF2": 2.898, "optB86b-vdW": 2.906, "LDA": 2.739}, "potential's_step_mV": {"r²SCAN+rVV10": -250.0, "rev-vdW-DF2": -303.5, "optB86b-vdW": -305.5, "LDA": -259.5, "HSE06-D3(BJ)": -274.3}, "upward_force_left_on_the_upper_layer_eV_per_A_per_cell": {"HSE06-D3(BJ)": -0.134}, "electrons_moved_up_1e12_per_cm2": {"r²SCAN+rVV10": [-0.54]}, "shear_mode_of_rigid_layers_per_cm": {"r²SCAN+rVV10": 16.6, "optB86b-vdW": 17.9, "LDA": 20.4}, "breathing_mode_of_rigid_layers_per_cm": {"r²SCAN+rVV10": 28.0, "rev-vdW-DF2": 30.0, "optB86b-vdW": 29.8, "LDA": 34.4}, "gap_eV": {"r²SCAN+rVV10": 0.813, "rev-vdW-DF2": 0.418, "optB86b-vdW": 0.442, "LDA": 0.337, "HSE06": 1.212}, "valence_and_conduction_edges_against_the_vacuum_above_eV": {"r²SCAN+rVV10": [-6.155, -5.342], "rev-vdW-DF2": [-6.03, -5.612], "optB86b-vdW": [-5.994, -5.552], "LDA": [-5.892, -5.555], "HSE06": [-6.369, -5.157]}, "their_places": {"r²SCAN+rVV10": ["0.31 of the way from Γ to K, with 84% and 16% on the layers from the bottom", "M, with 3% and 97% on the layers from the bottom"], "rev-vdW-DF2 with spin–orbit coupling": ["0.31 of the way from Γ to K, with 82% and 18% on the layers from the bottom", "M, with 5% and 95% on the layers from the bottom"], "HSE06": ["0.31 of the way from Γ to K, with 84% and 16% on the layers from the bottom", "M, with 3% and 97% on the layers from the bottom"]}}, "bridge": {"sites": "midway between the hollows", "energy_over_the_first_hollow_meV_per_cell": {"r²SCAN+rVV10": 14.75, "LDA": 28.01, "HSE06-D3(BJ)": 31.91}, "spacing_A": {"r²SCAN+rVV10": 3.21, "LDA": 2.864}, "potential's_step_mV": {"r²SCAN+rVV10": -211.8, "LDA": -211.1, "HSE06-D3(BJ)": -238.9}, "upward_force_left_on_the_upper_layer_eV_per_A_per_cell": {"HSE06-D3(BJ)": -0.126}}, "eclipsed": {"sites": "AbC CaB", "energy_over_the_first_hollow_meV_per_cell": {"r²SCAN+rVV10": 82.8, "LDA": 109.62, "HSE06-D3(BJ)": 154.06}, "spacing_A": {"r²SCAN+rVV10": 3.822, "rev-vdW-DF2": 3.698, "optB86b-vdW": 3.7, "LDA": 3.641}, "potential's_step_mV": {"r²SCAN+rVV10": -243.7, "rev-vdW-DF2": -266.6, "optB86b-vdW": -270.3, "LDA": -226.6, "HSE06-D3(BJ)": -275.6}, "upward_force_left_on_the_upper_layer_eV_per_A_per_cell": {"HSE06-D3(BJ)": -0.099}}}, "sliding_between_the_hollows": {"change_in_the_step_from_the_first_to_the_second_mV": {"r²SCAN+rVV10": -95.6, "rev-vdW-DF2": -103.2, "optB86b-vdW": -101.8, "LDA": -132.1, "HSE06-D3(BJ)": -92.4}, "half_the_change_in_polarisation_pC_per_m": {"r²SCAN+rVV10": 0.423, "rev-vdW-DF2": 0.457, "optB86b-vdW": 0.451, "LDA": 0.585, "HSE06-D3(BJ)": 0.409}, "methods_agree_on_that_change's_sign": "yes", "methods_agree_on_the_lower_hollow": "yes", "barrier_from_the_lower_hollow_meV_per_cell": {"r²SCAN+rVV10": 23.69, "LDA": 33.17}, "barrier_from_the_lower_hollow_meV_per_A2": {"r²SCAN+rVV10": 1.987, "LDA": 2.818}, "barrier_from_the_higher_hollow_meV_per_cell": {"r²SCAN+rVV10": 15.05, "LDA": 28.29}, "largest_shear_stress_out_of_the_lower_hollow_MPa": {"r²SCAN+rVV10": 435.0, "LDA": 624.0}}, "r²SCAN+rVV10_along_the_long_diagonal": {"shift_from_the_eclipsed_stacking_A": [0.0, 1.071, 2.142, 2.678, 3.213, 3.749, 4.285, 5.356], "energy_meV_per_cell": [82.8, 53.2, 0.0, 9.68, 14.75, 3.67, -8.64, 51.44], "spacing_A": [3.822, 3.523, 3.071, 3.156, 3.21, 3.147, 3.073, 3.516], "potential's_step_mV": [-243.7, -223.3, -154.4, -178.7, -211.8, -237.9, -250.0, -237.8]}, "r²SCAN+rVV10_structure_in_the_second_hollow": {"cell_A": [[3.2134, -1.8553, 0.0], [3.2134, 1.8553, 0.0], [0.0, 0.0, 23.0]], "fractional_positions": {"Se": "0.0000 0.0000 0.3094; 0.6667 0.6667 0.4236; 0.3333 0.3333 0.5573", "Pt": "0.3333 0.3333 0.3666", "Sn": "0.6667 0.6667 0.6274", "S": "0.0000 0.0000 0.6906"}}, "run_times": ["r²SCAN+rVV10 relaxation in VASP, 15 runs (3 to 6 atoms): 47 to 369 s each on 8 vCPUs (AMD EPYC, Intel Xeon).", "r²SCAN+rVV10 relaxation in VASP, 6 runs (6 atoms): 364 to 691 s each on 16 vCPUs (AMD EPYC, Intel Xeon).", "r²SCAN+rVV10 single point and bands in VASP, 2 runs (6 atoms): 211 to 212 s each on 16 vCPUs (AMD EPYC, Intel Xeon).", "r²SCAN+rVV10 single points in VASP, 2 runs (6 atoms): 461 to 468 s each on 8 vCPUs (AMD EPYC, Intel Xeon).", "rev-vdW-DF2 relaxation in VASP, 18 runs (3 to 6 atoms): 32 to 471 s each on 8 vCPUs (AMD EPYC, Intel Xeon).", "rev-vdW-DF2 single point and bands in VASP, 2 runs (6 atoms): 101 to 125 s each on 8 vCPUs (AMD EPYC).", "rev-vdW-DF2 single point and bands with spin–orbit coupling in VASP, 2 runs (6 atoms): 296 to 447 s each on 16 vCPUs (AMD EPYC, Intel Xeon).", "rev-vdW-DF2 single points in VASP, 2 runs (6 atoms): 228 to 257 s each on 8 vCPUs (AMD EPYC).", "optB86b-vdW relaxation in VASP, 18 runs (3 to 6 atoms): 29 to 533 s each on 8 vCPUs (AMD EPYC, Intel Xeon).", "optB86b-vdW single point and bands in VASP, 2 runs (6 atoms): 104 to 131 s each on 8 vCPUs (AMD EPYC).", "optB86b-vdW single points in VASP, 2 runs (6 atoms): 243 to 271 s each on 8 vCPUs (AMD EPYC).", "LDA relaxation in VASP, 18 runs (3 to 6 atoms): 18 to 407 s each on 8 vCPUs (AMD EPYC, Intel Xeon).", "LDA single point and bands in VASP, 2 runs (6 atoms): 111 to 132 s each on 8 vCPUs (AMD EPYC).", "LDA single points in VASP, 2 runs (6 atoms): 155 to 157 s each on 8 vCPUs (AMD EPYC).", "HSE06-D3(BJ) single point in VASP, 4 runs (6 atoms): 597 to 6,874 s each on 32 vCPUs (AMD EPYC).", "r²SCAN+rVV10 single points with spin in VASP, 2 runs (6 atoms): 260 to 328 s each on 8 vCPUs (AMD EPYC).", "r²SCAN+rVV10 single points of the layers, together and alone, in VASP, 2 runs (6 atoms): 152 to 261 s each on 8 vCPUs (AMD EPYC)."]}